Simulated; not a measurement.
{"series": "Guests making the same hops into vacancies of amorphous W₆₄B₂₀N₁₆, in which only the guest changes", "guest": "V", "host": "amorphous W₆₄B₂₀N₁₆", "what": "One V atom on a site of W, hopping into a vacancy of that site's element beside it. A real glass needn't diffuse by vacancies, which can close up, above all when it's warm.", "method": "Plane-wave PAW DFT in our DFT code, in neutral cells at the host's own lattice, with a Gaussian smearing of 0.1 eV and no vibrational terms. r²SCAN relaxed the atoms to about 0.025 eV/Å, and ran climbing-image elastic bands to 0.06, at the one k-point (¼, ¼, ¼) and without the program's default test that a top has only one unstable direction. Its energies are single points with a search for lower electronic states, on a shifted 2×2×2 mesh, with a smooth cutoff centred on 510 eV, and are extrapolated to no smearing. PBEsol and RPBE have the same structures, scaled to the host's volume in that functional, with no relaxation or search of their own, so a very low barrier can come out negative. They start from r²SCAN's state, or for a foreign guest from V to Ni afresh, with a moment on it.", "search": "The learned potential PET-MAD-S 1.6 tried 24 random vacancies, each with up to three of its nearest like atoms. 24 stayed open at both ends of a hop with a barrier, and each took its easiest such hop. r²SCAN ran 12 of them for the host's own atom, and these are among those that it confirmed. So they aren't a fair sample of all its sites, and probably favour that atom over a guest. A guest starts from that atom's band. The potential also relaxed three bowed paths for it, and r²SCAN ran the lowest that went another way, if that was about as low. Other neighbours' hops, and the vacancy's way back round the guest, weren't tried.", "definitions": "The substitution energy is that of exchanging a host atom for the guest, with both elements as reservoirs. It and the binding count from any lower state to which the host relaxed once its atom was put back (host_settled_by_eV). A vacancy's formation energy is against its own element too. The binding is positive where the guest makes the vacancy cheaper to form. The barrier is the path's top over its start. The activation over the host's own atom is the guest's barrier, less that atom's on the same hop and less the binding. An element's reference is its crystal, relaxed in each functional: body-centred cubic V; body-centred cubic W. A rate is (kT/h) exp(−barrier/kT), with that prefactor assumed, for a guest that is already at the start. It ignores the hop back, and so is no rate of diffusion. Neighbours lie within 0.45 Å of the sum of the two covalent radii. Charges and volumes are Bader's, and are null where the program warned of unstable basins at or beside the guest, and for Be, whose charges proved erratic. Moments are Hirshfeld's, and in a host that is otherwise no magnet a small one on the cell alone may be an artefact. atoms_near lists those within 3.6 Å of the guest, by their x, y and z from it in Å. band is at the one k-point, and gives each image's distance of the guest from its start in Å, and its energy in eV. Of the other bands, an unfinished one was usually stopped as too high, so its top is no saddle, and one to no well ends under 0.05 eV below its top. band's_warnings are the program's own codes. estimated_change_at_a_relaxed_volume_eV comes from the pressures and the bulk modulus, and isn't included in any value.", "lab_check": "This sort of host hasn't been checked. In metallic glasses, changes between guests in the main method's mean activation over the host's own atom missed those in measured activation energies of diffusion by 105% of their size.", "known_errors": "Sites differ, and one guest's barriers in one host scatter by a median 60% of their mean. A missed path leaves a barrier too high. Twice as many bowed paths from another seed moved 48 barriers by a mean of 0.000 eV (0.0% of their mean size). Going from the one k-point to the mesh moved 1309 barriers of voids and vacancies by a mean of 0.05 eV (5% of their mean size), and a 3×3×3 mesh then moved 16 voids' barriers by a mean of 0.02 eV (1% of their mean size). VASP's r²SCAN, on the same structures, differed from 23 barriers by a mean of 0.005 eV (0.5% of their mean size). The test of a top's order left 13 voids' barriers unchanged, 12 of them in metallic glasses. Three more, in trial cells of nitrides, gave no comparison, as the repeat found a lower start. No larger cell was tried.", "the_host": {"cells": "3 periodic cells with no surface, chosen from four or five for a low energy and no strong Bragg peak, though so small a cell can be partly ordered or demixed. Learned potentials quenched them from the melt (NEP89, under 1 GPa, at about 10 and 200 K/ps; PET-MAD-S 1.6 at about 400 K/ps), with springs to keep hot anions from pairing. The learned PET-MAD-S 1.6 annealed each briefly and kept whichever of 630 or more local disturbances, swaps of unlike atoms among them, lowered it, and r²SCAN relaxed it to about zero stress. Such a glass can still settle further, and a deposited film can be more porous, less pure or crystalline.", "atoms_in_a_cell": {"B": 22, "N": 18, "W": 70}, "in_r²SCAN_without_spin": {"density_g_cm3": 16.06, "one_cell's_rough_bulk_modulus_GPa": 290, "states_at_the_Fermi_level_per_eV_and_atom": 0.43, "mean_Bader_charges_e": {"B": -0.95, "N": -1.54, "W": 0.7}}}, "over_the_hops": {"on_W_sites": {"substitution_energy_eV": {"count": 4, "mean": {"r²SCAN": -0.97, "PBEsol": -0.85, "RPBE": -0.85}, "r²SCAN's_range": [-1.12, -0.77], "r²SCAN's_standard_error": 0.09, "methods'_agreement_beyond_0.05_eV": {"on_each_member's_sign": {"agree": 4, "disagree": 0}, "on_each_pair's_order": {"agree": 5, "disagree": 0, "too_close_to_tell": 1}}}, "binding_to_the_vacancy_eV": {"count": 4, "mean": {"r²SCAN": -0.06, "PBEsol": -0.1, "RPBE": -0.06}, "r²SCAN's_range": [-0.13, 0.02], "r²SCAN's_standard_error": 0.04, "methods'_agreement_beyond_0.05_eV": {"on_each_member's_sign": {"agree": 2, "disagree": 0, "too_close_to_tell": 2}, "on_each_pair's_order": {"agree": 3, "disagree": 0, "too_close_to_tell": 3}}}, "barrier_eV": {"count": 4, "mean": {"r²SCAN": 0.74, "PBEsol": 0.69, "RPBE": 0.65}, "r²SCAN's_range": [0.49], "r²SCAN's_standard_error": 0.09, "methods'_agreement_beyond_0.05_eV": {"on_each_member's_sign": {"agree": 4, "disagree": 0}, "on_each_pair's_order": {"agree": 5, "disagree": 0, "too_close_to_tell": 1}}}, "activation_over_the_host's_own_atom_eV": {"count": 4, "mean": {"r²SCAN": -0.08, "PBEsol": 0.05, "RPBE": -0.05}, "r²SCAN's_range": [-0.21, 0.03], "r²SCAN's_standard_error": 0.06, "methods'_agreement_beyond_0.05_eV": {"on_each_member's_sign": {"agree": 0, "disagree": 1, "too_close_to_tell": 3}, "on_each_pair's_order": {"agree": 3, "disagree": 0, "too_close_to_tell": 3}}}}}, "hops": [{"hop": 1, "cell": 2, "between_sites_of": "W", "barrier_eV": {"PBEsol": 0.78, "RPBE": 0.77}, "end_over_start_eV": {"r²SCAN": -0.24, "PBEsol": -0.26, "RPBE": -0.28}, "substitution_energy_eV": {"r²SCAN": -1.12, "PBEsol": -0.98, "RPBE": -0.98}, "binding_to_the_vacancy_eV": {"r²SCAN": 0.02, "PBEsol": 0.0, "RPBE": 0.06}, "activation_over_the_host's_own_atom_eV": {"PBEsol": 0.07, "RPBE": -0.06}, "barrier_of_the_host's_own_atom_eV": {"r²SCAN": 1.01, "PBEsol": 0.71, "RPBE": 0.78}, "vacancy's_formation_energy_with_no_guest_eV": {"r²SCAN": 1.49, "PBEsol": 1.82, "RPBE": 1.51}, "log10_of_the_hop's_rate_per_s": {"100 °C": {"r²SCAN": 0.9, "PBEsol": 2.3, "RPBE": 2.5, "spread": 1.6}, "400 °C": {"r²SCAN": 6.5, "PBEsol": 7.3, "RPBE": 7.4, "spread": 0.9}}, "in_r²SCAN": {"with_no_vacancy": {"distance_from_the_site_Å": 0.1, "neighbours": {"B": {"count": 2, "shortest_Å": 2.19, "mean_Å": 2.25}, "N": {"count": 1, "shortest_Å": 1.93, "mean_Å": 1.93}, "W": {"count": 10, "shortest_Å": 2.54, "mean_Å": 2.96}}, "charge_e": 1.12, "volume_Å³": 9.5, "moment_μB": 0.0}, "at_the_start": {"neighbours": {"B": {"count": 2, "shortest_Å": 2.2, "mean_Å": 2.25}, "N": {"count": 2, "shortest_Å": 2.04, "mean_Å": 2.1}, "W": {"count": 8, "shortest_Å": 2.68, "mean_Å": 2.9}}, "charge_e": 1.25, "volume_Å³": 9.8, "moment_μB": 0.0, "atoms_near": "N -0.66 -0.71 -1.79; N 1.97 -0.81 -0.40; B -0.11 2.15 -0.46; B -1.64 0.08 1.60; W 1.32 -0.39 -2.30; W -0.47 2.17 1.67; N 0.48 -2.78 0.25; W -0.77 1.40 -2.42; W -1.21 -2.26 1.35; W 1.78 -1.76 1.49; W -2.34 -1.48 -0.95; W 0.20 -0.09 3.05; W -2.50 1.80 0.14; B 2.47 0.10 2.47; B 2.71 2.04 -1.01"}, "at_the_top": {"neighbours": {"B": {"count": 2, "shortest_Å": 2.15, "mean_Å": 2.33}, "N": {"count": 1, "shortest_Å": 2.07, "mean_Å": 2.07}, "W": {"count": 10, "shortest_Å": 2.6, "mean_Å": 3.12}}, "charge_e": 1.19, "volume_Å³": 10.7, "moment_μB": 1.1, "cell's_moment_μB": 0.9, "moment's_size_in_each_method_μB": {"r²SCAN": 1.1, "PBEsol": 0.0, "RPBE": 0.1}, "atoms_near": "N 1.53 -1.26 -0.60; B -0.74 1.89 -0.70; B -2.08 -0.25 1.37; W -1.01 1.87 1.50; W 0.78 -0.81 -2.47; W 1.32 -2.21 1.32; B 2.09 1.59 -1.27; N -1.43 -1.14 -2.28; W -0.31 -0.45 2.87; B 1.97 -0.30 2.18; W -1.29 1.01 -2.63; N 0.03 -3.20 0.03; W -1.66 -2.62 1.11; W 1.04 3.17 0.03; W -3.02 1.49 -0.07; W 1.32 1.96 2.52; W 3.26 -0.22 -1.26; B -0.31 2.94 -1.97"}, "moving_most_across_the_top": "the guest", "at_the_end": {"neighbours": {"B": {"count": 3, "shortest_Å": 2.26, "mean_Å": 2.31}, "N": {"count": 1, "shortest_Å": 1.98, "mean_Å": 1.98}, "W": {"count": 9, "shortest_Å": 2.69, "mean_Å": 2.91}}, "charge_e": 1.18, "volume_Å³": 9.8, "moment_μB": 0.0}, "jump_Å": 1.77, "neighbours_left_behind": 6, "other_atoms_that_moved_over_1_Å": [], "band": [[0.0, 0.0], [0.1, 0.11], [0.2, 0.32], [0.7, 0.85], [1.2, 0.35], [1.6, -0.26], [1.8, -0.37]], "moved_with_spin": true, "rise_in_the_cell's_pressure_from_start_to_top_GPa": -0.01, "estimated_change_at_a_relaxed_volume_eV": {"barrier": 0.0}}}, {"hop": 2, "cell": 2, "between_sites_of": "W", "barrier_eV": {"r²SCAN": 0.86, "PBEsol": 0.85, "RPBE": 0.81}, "end_over_start_eV": {"r²SCAN": 0.22, "PBEsol": 0.19}, "substitution_energy_eV": {"r²SCAN": -1.11, "PBEsol": -0.99, "RPBE": -0.99}, "binding_to_the_vacancy_eV": {"r²SCAN": -0.11, "RPBE": -0.11}, "activation_over_the_host's_own_atom_eV": {"r²SCAN": -0.21, "PBEsol": -0.02, "RPBE": -0.12}, "barrier_of_the_host's_own_atom_eV": {"r²SCAN": 1.18, "PBEsol": 1.02, "RPBE": 1.04}, "vacancy's_formation_energy_with_no_guest_eV": {"r²SCAN": 1.67, "PBEsol": 1.92, "RPBE": 1.61}, "log10_of_the_hop's_rate_per_s": {"100 °C": {"r²SCAN": 1.2, "PBEsol": 1.4, "RPBE": 2.0, "spread": 0.8}, "400 °C": {"r²SCAN": 6.7, "PBEsol": 6.8, "RPBE": 7.1, "spread": 0.4}}, "host_settled_by_eV": {"r²SCAN": 0.15}, "in_r²SCAN": {"with_no_vacancy": {"distance_from_the_site_Å": 0.0, "neighbours": {"B": {"count": 3, "shortest_Å": 2.3, "mean_Å": 2.39}, "N": {"count": 1, "shortest_Å": 1.96, "mean_Å": 1.96}, "W": {"count": 11, "shortest_Å": 2.58, "mean_Å": 2.9}}, "charge_e": 1.1, "volume_Å³": 8.9, "moment_μB": 0.0}, "at_the_start": {"neighbours": {"B": {"count": 3, "shortest_Å": 2.31, "mean_Å": 2.47}, "N": {"count": 1, "shortest_Å": 1.99, "mean_Å": 1.99}, "W": {"count": 10, "shortest_Å": 2.61, "mean_Å": 2.94}}, "charge_e": 1.12, "volume_Å³": 10.2, "moment_μB": 0.0, "atoms_near": "N 1.59 -0.40 -1.13; B -2.28 -0.31 0.19; B -0.55 2.46 0.33; B 0.03 -2.54 0.23; W -1.39 1.01 1.97; W 0.51 2.10 -1.61; W 0.44 -1.65 -2.17; W -1.42 -1.67 1.82; W -1.72 0.30 -2.25; W 2.93 0.52 0.06; W -1.81 -2.19 -0.98; W 1.31 2.26 1.57; B 0.56 0.76 2.90; W -2.65 1.89 -0.36; W 2.39 -2.30 -0.41"}, "at_the_top": {"neighbours": {"B": {"count": 2, "shortest_Å": 2.27, "mean_Å": 2.4}, "N": {"count": 1, "shortest_Å": 2.03, "mean_Å": 2.03}, "W": {"count": 10, "shortest_Å": 2.62, "mean_Å": 3.07}}, "charge_e": 1.1, "volume_Å³": 11.4, "moment_μB": 1.1, "cell's_moment_μB": 0.9, "moment's_size_in_each_method_μB": {"r²SCAN": 1.1, "PBEsol": 0.0, "RPBE": 0.6}, "atoms_near": "N 0.86 0.17 -1.83; B -0.71 -2.09 -0.53; B -0.15 1.34 2.15; W 2.29 1.06 -0.68; W -2.20 -1.15 1.01; W 1.67 -1.79 -1.23; W -2.08 1.53 1.14; W 0.59 2.81 0.81; W -0.30 -1.02 -2.90; B -3.03 0.25 -0.58; W 2.69 -1.39 1.30; B -1.30 3.10 -0.44; W 0.74 -3.33 0.60; W -2.54 -1.64 -1.73; N 2.33 0.00 2.59; W -0.24 2.61 -2.32"}, "moving_most_across_the_top": "the guest", "at_the_end": {"neighbours": {"B": {"count": 1, "shortest_Å": 2.09, "mean_Å": 2.09}, "N": {"count": 1, "shortest_Å": 2.06, "mean_Å": 2.06}, "W": {"count": 12, "shortest_Å": 2.67, "mean_Å": 3.1}}, "charge_e": 1.07, "volume_Å³": 11.2, "moment_μB": 0.5, "cell's_moment_μB": 0.5, "moment's_size_in_each_method_μB": {"r²SCAN": 0.5, "PBEsol": 0.0, "RPBE": 0.0}}, "jump_Å": 2.5, "neighbours_left_behind": 9, "other_atoms_that_moved_over_1_Å": [], "band": [[0.0, 0.0], [0.6, 0.57], [1.2, 0.86], [1.9, 0.7], [2.5, 0.08], [2.2, 0.6], [2.3, 0.56], [2.5, 0.06]], "moved_with_spin": true, "rise_in_the_cell's_pressure_from_start_to_top_GPa": 0.08, "estimated_change_at_a_relaxed_volume_eV": {"barrier": 0.0}}}, {"hop": 3, "cell": 3, "between_sites_of": "W", "barrier_eV": {"r²SCAN": 0.74, "PBEsol": 0.7, "RPBE": 0.61}, "end_over_start_eV": {"r²SCAN": -0.11, "PBEsol": -0.1, "RPBE": -0.25}, "substitution_energy_eV": {"r²SCAN": -0.86, "PBEsol": -0.76, "RPBE": -0.78}, "binding_to_the_vacancy_eV": {"r²SCAN": -0.02, "PBEsol": -0.09, "RPBE": -0.05}, "activation_over_the_host's_own_atom_eV": {"r²SCAN": -0.01, "PBEsol": 0.06, "RPBE": 0.01}, "barrier_of_the_host's_own_atom_eV": {"r²SCAN": 0.77, "PBEsol": 0.74, "RPBE": 0.65}, "vacancy's_formation_energy_with_no_guest_eV": {"r²SCAN": 1.85, "PBEsol": 2.05, "RPBE": 1.83}, "log10_of_the_hop's_rate_per_s": {"100 °C": {"r²SCAN": 2.9, "PBEsol": 3.4, "RPBE": 4.6, "spread": 1.7}, "400 °C": {"r²SCAN": 7.6, "PBEsol": 7.9, "RPBE": 8.6, "spread": 1.0}}, "in_r²SCAN": {"with_no_vacancy": {"distance_from_the_site_Å": 0.2, "neighbours": {"N": {"count": 2, "shortest_Å": 2.02, "mean_Å": 2.02}, "W": {"count": 11, "shortest_Å": 2.68, "mean_Å": 2.95}}, "charge_e": 1.1, "volume_Å³": 10.2, "moment_μB": 0.0}, "at_the_start": {"neighbours": {"B": {"count": 1, "shortest_Å": 2.47, "mean_Å": 2.47}, "N": {"count": 2, "shortest_Å": 2.01, "mean_Å": 2.01}, "W": {"count": 11, "shortest_Å": 2.74, "mean_Å": 3.06}}, "charge_e": 1.16, "volume_Å³": 10.8, "moment_μB": 0.7, "cell's_moment_μB": 0.6, "moment's_size_in_each_method_μB": {"r²SCAN": 0.7, "PBEsol": 0.0, "RPBE": 0.0}, "atoms_near": "N 1.40 0.76 -1.21; N -0.89 1.77 -0.40; B 1.03 -2.00 -1.02; W 0.47 -0.53 -2.64; W -0.50 -2.66 0.50; W 2.59 0.88 0.58; W 1.90 -1.73 1.17; W 0.43 2.49 1.40; W -2.36 0.71 -1.61; W 0.04 2.03 -2.24; W -2.26 2.10 1.02; W -0.47 -1.58 2.95; N 3.34 -0.87 0.01; W -2.86 -1.90 -0.48; W -0.66 1.01 3.35"}, "at_the_top": {"neighbours": {"N": {"count": 1, "shortest_Å": 2.02, "mean_Å": 2.02}, "W": {"count": 10, "shortest_Å": 2.59, "mean_Å": 2.97}}, "charge_e": 0.98, "volume_Å³": 11.8, "moment_μB": 0.4, "cell's_moment_μB": 0.3, "moment's_size_in_each_method_μB": {"r²SCAN": 0.4, "PBEsol": 0.0, "RPBE": 0.0}, "atoms_near": "N -0.21 1.71 -1.04; W 0.22 -2.57 -0.26; W -1.63 2.15 0.38; W 0.26 -1.58 2.32; W -0.01 1.01 2.65; W 1.06 2.54 0.68; W -1.64 0.67 -2.28; N 2.08 0.74 -1.92; W -2.20 -1.91 -1.15; W 2.58 -1.74 0.53; W 3.20 0.86 -0.13; W 1.08 -0.65 -3.09; B 1.87 -2.18 -1.72"}, "moving_most_across_the_top": "the guest", "at_the_end": {"neighbours": {"B": {"count": 2, "shortest_Å": 2.39, "mean_Å": 2.51}, "W": {"count": 10, "shortest_Å": 2.61, "mean_Å": 2.8}}, "charge_e": 0.91, "volume_Å³": 10.8, "moment_μB": 0.0}, "jump_Å": 2.76, "neighbours_left_behind": 8, "other_atoms_that_moved_over_1_Å": [], "band": [[0.0, 0.0], [0.4, 0.21], [1.0, 0.7], [1.4, 0.53], [1.8, 0.39], [2.0, 0.39], [2.4, 0.21], [2.8, -0.09]], "moved_with_spin": true, "rise_in_the_cell's_pressure_from_start_to_top_GPa": -0.07, "estimated_change_at_a_relaxed_volume_eV": {"barrier": 0.0}}}, {"hop": 4, "cell": 3, "between_sites_of": "W", "barrier_eV": {"r²SCAN": 0.49, "PBEsol": 0.41, "RPBE": 0.42}, "end_over_start_eV": {"r²SCAN": -0.13, "PBEsol": -0.15, "RPBE": -0.1}, "substitution_energy_eV": {"r²SCAN": -0.77, "PBEsol": -0.68, "RPBE": -0.64}, "binding_to_the_vacancy_eV": {"r²SCAN": -0.13, "PBEsol": -0.17, "RPBE": -0.13}, "activation_over_the_host's_own_atom_eV": {"r²SCAN": 0.03, "PBEsol": 0.09, "RPBE": -0.01}, "barrier_of_the_host's_own_atom_eV": {"r²SCAN": 0.58, "PBEsol": 0.49, "RPBE": 0.55}, "vacancy's_formation_energy_with_no_guest_eV": {"r²SCAN": 2.36, "PBEsol": 2.52, "RPBE": 2.25}, "log10_of_the_hop's_rate_per_s": {"100 °C": {"r²SCAN": 6.3, "PBEsol": 7.3, "RPBE": 7.3, "spread": 1.0}, "400 °C": {"r²SCAN": 9.5, "PBEsol": 10.1, "RPBE": 10.0, "spread": 0.6}}, "in_r²SCAN": {"with_no_vacancy": {"distance_from_the_site_Å": 0.0, "neighbours": {"B": {"count": 4, "shortest_Å": 2.1, "mean_Å": 2.16}, "W": {"count": 9, "shortest_Å": 2.55, "mean_Å": 2.89}}, "charge_e": 1.01, "volume_Å³": 9.0, "moment_μB": 0.0}, "at_the_start": {"neighbours": {"B": {"count": 5, "shortest_Å": 2.15, "mean_Å": 2.3}, "W": {"count": 8, "shortest_Å": 2.61, "mean_Å": 2.96}}, "charge_e": 1.05, "volume_Å³": 9.8, "moment_μB": 0.0, "atoms_near": "B 1.81 -0.05 1.16; B -0.20 0.67 2.06; B -2.01 -0.41 -0.78; B -0.05 -2.32 0.50; B 0.51 2.48 -0.63; W 0.36 -1.05 -2.36; W -1.80 -1.19 1.61; W 2.22 1.07 -1.11; W 2.15 -1.93 -0.22; W -1.19 2.66 0.78; W 1.64 2.37 1.28; W 0.78 -1.72 2.64; W -1.83 -2.70 -0.78"}, "at_the_top": {"neighbours": {"B": {"count": 4, "shortest_Å": 2.23, "mean_Å": 2.29}, "W": {"count": 8, "shortest_Å": 2.5, "mean_Å": 2.95}}, "charge_e": 1.02, "volume_Å³": 10.1, "moment_μB": 0.0, "atoms_near": "B -1.80 -1.19 -0.59; B 0.68 2.18 -0.14; B 0.06 -0.03 2.29; B 1.70 -0.75 1.46; W 2.33 0.44 -0.78; W -1.20 2.05 1.14; W 0.29 -1.76 -1.95; W -1.53 -1.61 1.59; W 1.72 1.61 1.68; B -0.07 -3.14 0.86; W -3.17 0.76 -0.56; W 2.19 -2.64 0.13; W -0.90 3.04 -1.35; N -2.95 1.08 1.44"}, "moving_most_across_the_top": "the guest", "at_the_end": {"neighbours": {"B": {"count": 2, "shortest_Å": 2.28, "mean_Å": 2.29}, "W": {"count": 10, "shortest_Å": 2.61, "mean_Å": 2.85}}, "charge_e": 0.95, "volume_Å³": 10.2, "moment_μB": 0.0}, "jump_Å": 2.37, "neighbours_left_behind": 8, "other_atoms_that_moved_over_1_Å": [], "band": [[0.0, 0.0], [0.4, 0.31], [0.8, 0.48], [1.1, 0.43], [1.5, 0.33], [2.0, 0.02], [2.3, -0.22], [2.4, -0.17], [2.4]], "band's_warnings": ["neb_end_point"], "moved_with_spin": false, "rise_in_the_cell's_pressure_from_start_to_top_GPa": 0.03, "estimated_change_at_a_relaxed_volume_eV": {"barrier": 0.0}}}], "run_times": ["r²SCAN relaxations and elastic bands in our DFT code, for a hop into a vacancy, 4 runs (109 atoms): 33 to 39 s each on one H200.", "searches for lower electronic states, and single points in r²SCAN, PBEsol and RPBE, in our DFT code, 7 runs (109 to 110 atoms): 34 to 102 s each on one H200.", "a search for paths on the learned potential PET-MAD-S 1.6, 4 runs (109 atoms): 448 to 556 s each on 4 vCPUs (AMD EPYC).", "r²SCAN relaxations and elastic bands in our DFT code, for a hop into a vacancy, 4 runs (109 atoms): 46 to 83 s each on one H100.", "searches for lower electronic states, and single points in r²SCAN, PBEsol and RPBE, in our DFT code, 9 runs (109 to 110 atoms): 32 to 126 s each on one H100.", "r²SCAN relaxations in our DFT code, of a guest on the host's site, 4 runs (110 atoms): 224 to 298 s each on 8 vCPUs (AMD EPYC 9755, Intel Xeon 6975P-C).", "r²SCAN relaxation of an element's crystal in our DFT code, 2 runs (1 atoms): 9 to 10 s each on 8 vCPUs (AMD EPYC).", "PBEsol relaxation of an element's crystal in our DFT code, 2 runs (1 atoms): 7 to 8 s each on 8 vCPUs (AMD EPYC).", "RPBE relaxation of an element's crystal in our DFT code, 2 runs (1 atoms): 8 s each on 8 vCPUs (AMD EPYC)."]}